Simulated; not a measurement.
{"formula": "Fe14ZnGa", "space_group": "Cmmm", "property": "relaxed structure and formation energy", "method": {"name": "r²SCAN", "program": "dft", "known_error": "On magnetic metals in our tests, it missed measured formation enthalpies by 0.08 eV per atom and volumes by 2% on average. Its competing phases and elements may have used any of our builds. Put on one zero, their energies agreed within 0.13 meV per atom in nine of ten, but about one magnetic run in fifty ended in another state."}, "notes": ["A learned potential took the relaxation's first steps, and DFT finished it. No distortion of lower symmetry was looked for, except any that an order of spins or orbitals brings, so the crystal may be unstable against one.", "The hull is built from a list of measured and predicted phases of these elements, in the same method. Most of those were relaxed by a learned potential and then loosely by DFT, which in a few left the potential's cell as it was.", "In our tests the cohesive energies of 22 transition metals missed by 0.4 eV per atom on average, and a compound carries its elements' errors in proportion.", "The states at the Fermi level are averaged over about 0.1 eV.", "A label such as Fe1 counts that element's sites, in the structure's order.", "Our list of phases has no other structure of this formula, so none was compared.", "r²SCAN puts the magnetic metals Cr, Fe and Co too low in energy beside many of their compounds, so one that has been made can seem unstable, most of all where that element is among its competing phases. In our tests, the formation energies of CoSb, Co₂P, Zr₂Co, HfCo₂, FeGe, FeSi and Cr₃Si lay about 0.1 to 0.2 eV per atom above measured ones, but those of Pt's alloys with Cr or Fe (CrPt₃, FePt, FePt₃ and Fe₃Pt) lay about as far below.", "r²SCAN can give a metal moments that are too large, or that the real one lacks, and can choose the wrong order."], "structure": {"cell": {"a": 5.883, "b": 8.06, "c": 8.05}, "sites": [["Fe", "2a", 0, 0, 0], ["Fe", "2b", 0.5, 0, 0], ["Fe", "4e", 0.25, 0.25, 0], ["Fe", "4f", 0.25, 0.25, 0.5], ["Fe", "8n", 0, 0.249, 0.2527], ["Fe", "8o", 0.2516, 0, 0.2446], ["Zn", "2c", 0.5, 0, 0.5], ["Ga", "2d", 0, 0, 0.5]], "relaxed_in": "r²SCAN", "before_relaxation": {"source": "a calculated one from the Alexandria database", "space_group": "Cmmm", "cell": {"a": 5.835, "b": 8.056, "c": 8.04}, "sites": [["Fe", "2a", 0, 0, 0], ["Fe", "2b", 0.5, 0, 0], ["Fe", "4e", 0.25, 0.25, 0], ["Fe", "4f", 0.25, 0.25, 0.5], ["Fe", "8n", 0, 0.2496, 0.2516], ["Fe", "8o", 0.2506, 0, 0.2438], ["Zn", "2c", 0.5, 0, 0.5], ["Ga", "2d", 0, 0, 0.5]]}}, "values": {"formation_energy_eV_per_atom": -0.021, "energy_above_hull_meV_per_atom": 15, "cohesive_energy_eV_per_atom": 4.37, "band_gap_eV": 0.0, "states_at_fermi_level_per_eV_per_atom": 0.49, "unenhanced_sommerfeld_coefficient_mJ_per_K2_per_mol_of_atoms": 1.16, "density_g_per_cm3": 7.98, "volume_Å3_per_atom": 11.93, "magnetic_order": "ferromagnetic", "kind_of_order_is_decided_in_this_method": true, "net_moment_μB_per_formula_unit": 36.37, "dimensions_of_bonding": 3, "is_polar": false, "nearest_neighbours_Å": {"Fe–Fe": 2.45, "Fe–Ga": 2.49, "Fe–Zn": 2.49}, "neighbours": {"Fe1, Fe2 and Fe3": "14 Fe (8 at 2.45 to 2.51 and 6 at 2.82 to 2.94 Å)", "Fe4": "10 Fe (4 at 2.48, 4 at 2.88 and 2 at 2.94 Å), 2 Ga at 2.49 Å and 2 Zn at 2.49 Å", "Fe5": "12 Fe (8 at 2.48 to 2.51 and 4 at 2.86 to 2.94 Å), 1 Ga at 2.83 Å and 1 Zn at 2.84 Å", "Fe6": "12 Fe (6 at 2.45 to 2.50 and 6 at 2.82 to 2.96 Å), 1 Zn at 2.52 Å and 1 Ga at 2.53 Å", "Zn": "12 Fe (4 at 2.49, 4 at 2.52 and 4 at 2.84 Å) and 2 Ga at 2.94 Å", "Ga": "12 Fe (4 at 2.49, 4 at 2.53 and 4 at 2.83 Å) and 2 Zn at 2.94 Å"}, "lowest_mixture_of_other_formulas": [{"formula": "Fe", "share_of_atoms": 0.535}, {"formula": "Fe5Ga", "space_group": "C2/m", "share_of_atoms": 0.375, "formation_energy_eV_per_atom": -0.09, "structure_is_by_analogy": true}, {"formula": "Fe4Zn9", "space_group": "I-43m", "share_of_atoms": 0.09, "formation_energy_eV_per_atom": -0.031, "structure_is_from": "the Materials Project"}], "energy_above_that_mixture_meV_per_atom": 15}, "notes_on_the_results": {"notes": ["The formation energy is relative to ferromagnetic bcc Fe, hcp Zn and α-Ga."]}, "run_times": {"relaxation_and_ground_state": ["The learned potential PET-OMat, first guess at the structure, which DFT may not use (16 atoms): 9 s on 4 vCPUs (Intel Xeon).", "r²SCAN single point, 2 runs (16 atoms): 19 s (240 k-points, light settings) and 27 s (48 k-points, spin-polarised) on 4 vCPUs (Intel Xeon).", "r²SCAN single point, 39 runs (spin-polarised): from 9 s (16 atoms, 240 k-points, light settings) to 5.1 min (32 atoms, 484 k-points) on 16 vCPUs, summing to 18 min.", "r²SCAN relaxation, 6 runs (spin-polarised): from 18 s (16 atoms, 240 k-points, 7 steps) to 1.9 min (16 atoms, 1,152 k-points, 5 steps) on 16 vCPUs, summing to 6.5 min.", "r²SCAN single point, 2 runs (16 atoms, 240 k-points, spin-polarised, light settings): 24 to 33 s each on 16 vCPUs (AMD EPYC).", "r²SCAN single point with band energies (16 atoms, 1,152 k-points, bands at 193 k-points, spin-polarised): 58 s on 16 vCPUs (AMD EPYC).", "Together these used 7.2 vCPU-hours."]}}